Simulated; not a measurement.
{"title": "Selective deposition: Mo(CO)₆ [hexacarbonylmolybdenum] on a layer of the inhibitor tBuCOOH [pivalic acid] on bare Mo(110)", "layer": {"each_molecule_binds_by": "tBuCOOH → C₅H₉O* + O* + ½ H₂", "molecules_in_the_full_cell": 4, "molecules_per_nm2": 2.6, "note": "The layer is taken as given here, whether or not it would form and last at a process's temperature."}, "notation": "A star marks what is bound to the surface, and an inhibitor's group is written as its formula in square brackets.", "series": [{"series": "Selective deposition: Mo(CO)₆ [hexacarbonylmolybdenum] on a layer of tBuCOOH [pivalic acid] on each surface", "what_changes": "the surface"}, {"series": "Selective deposition: each precursor on a layer of tBuCOOH [pivalic acid] on bare Mo(110)", "what_changes": "the precursor"}, {"series": "Selective deposition: Mo(CO)₆ [hexacarbonylmolybdenum] on a layer of each inhibitor on bare Mo(110)", "what_changes": "the inhibitor"}], "method": {"slab": "The slab was cut from the bulk crystal, with 4 atomic layers. The lowest 2 are held at the bulk's places. Its pattern was then repeated in a wider cell. Learned potentials proposed the layer's packing. For this record DFT relaxed all but the 44 held atoms of the slab's 152 (Mo₈₈C₂₀H₃₆O₈), in a periodic cell of 12.96 by 13.34 Å at 117° (1.54 nm²) that is 30 Å high. Those atoms and that height are the full layer's.", "dft": "Plane-wave PAW DFT, with a cutoff of 540 eV (around which the plane waves fade out), a 2×2 mesh of k-points shifted from Γ by 0.5 and 0.5 of a step, Gaussian smearing of 0.2 eV and a dipole correction. Each gas is one molecule in a box, at the same cutoff. Structures were converged on r²SCAN+rVV10's own forces, to 0.05 eV/Å, or at worst 0.1, unless a doubt says otherwise, by our optimiser, in which a learned potential only chooses the next point. Each energy is then a single point with a search for lower electronic states, magnetic ones included. The values in optB88-vdW and rev-vdW-DF2 are such single points on r²SCAN+rVV10's structures, and not those methods' own minima or saddles.", "search": "The structures were proposed by the potential PET-MAD (PET-MAD-S 1.6, learned from r²SCAN without spin), with D3(BJ) added. For binding, the whole precursor was dropped on the layer from up to 32 starts, and the lowest were briefly annealed with the layer. A reaction's own start counts as bound too, unless the potential's way in to it has a hump that would hinder it. A lower start behind such a hump is noted, or listed as a reaction if it binds by over 1.8 eV. Each search's energies count from the lowest, in DFT, of a few forms of the layer alone, among them any lower one that it had itself made. These reactions were searched, unless a note says otherwise: the sort that is fastest on the clean face and up to two others, at the roomiest places that the layer leaves, and the likeliest of a few sorts of attack on the inhibitor. For each, the precursor was lowered into the layer from up to 32 starts, held with its bonds half made, and annealed. The lowest structures were climbed to saddles, or scanned along those bonds. Where the top was low, the precursor was also drawn back out by stages, to look for a higher point on its way in. DFT then converged the best path's top and its products, but didn't follow the path between them. A saddle has a negative curvature in DFT along the reacting bonds, and may have soft unstable motions besides. Where none was reached, the top is a structure that springs held, without the springs' energy, which can lie above or below the true saddle. Where the way in has a top too, the values are for the one whose free energy at 500 K is estimated to be higher, and each rate takes whichever is higher by its own method and temperature. A second learned potential also annealed some of the best structures, and its structure is used where DFT found that clearly lower. A lower pose or path, or another reaction altogether, may exist.", "states": "All of these are r²SCAN+rVV10's, unless a key names another method. An atom's number is its place in the cell, and a bonded neighbour is any atom within about 1.3 times the sum of the covalent radii, which at a saddle can be a mere contact. Energies count from the surface before the step, with any arriving gas far away. The dipole is the whole cell's, and is positive where its positive end is on top. The room above a site is the mean distance to the inhibitors' nearest heavy atom from points 1.5, 3 and 4.5 Å above it, each counted up to 6 Å. Positions are those of the precursor and the atoms that hold it, with the vacuum along +z.", "rates": "Rates are by transition-state theory, from each named method's energies on r²SCAN+rVV10's structures, with a value for each temperature. The spread is the range of the methods' logarithms. rev-vdW-DF2 and optB88-vdW are close kin, so their agreement shows little. Gases are ideal, with their translation, rigid rotation, symmetry number and spin. Estimated vibrations come from a rule of ours, which turns a gas's rigid motions into soft vibrations and is fitted to calculated ones, so their prefactors are only typical ones. On 919 calculated states, most of them outside that fit, it misses the free energy's thermal part by 12% on average (about 13-fold in a rate at 280 °C), and by far more with bulky ligands, so it's shifted to match a like calculated state where there is one. For a bulky precursor that is bonded or reacting on an insulator's layer, that shift instead comes from fits of ours to how tightly its structure is held, made on about 4,000 calculated states. With each face left out in turn, they miss those states' thermal part by 5% on average (about threefold in a rate at 250 °C). They're less sure in the most crowded states, and at a top that is no saddle. On a conductor's layer the same fits are used, and are less sure, since they were made on insulators. They're corrected there by half of their mean miss on the clean face, for that precursor or else for others. Every site is taken to cover 0.2 nm², to match the calculated one, to ignore its neighbours and to trap each molecule that strikes it while it's empty. Desorption follows from that by detailed balance. “At once” marks a constant over kT/h, about 10¹³ s⁻¹, where this theory fails and no spread is given. A reaction's rate is how fast an unreacted site is converted for good, if that were its only reaction. A product can fall back until its by-product leaves, or until a further step uses it up, which is assumed to take a second. Only the time that a site spends unreacted is counted, so a rate can exceed that step's. The rate includes the wait for a molecule, so it can't exceed the collisions, and methods that all reach that limit may still differ on the barrier. Tunnelling, other conformers and a weakly bound molecule's free gliding are left out, so the spread isn't the whole error. These are single steps on an ideal face, and not rates of growth."}, "known_errors": ["This method's transition states missed our check against measurements: r²SCAN+rVV10 put 18 of 19, mostly of small molecules on silicon and metals, lower against the gas than experiments do, and was off by 0.38 eV on average (76% of their mean size, or 3.7 decades in a rate at 250 °C), and rev-vdW-DF2 by 0.30 eV (59%). A second check judged r²SCAN+rVV10's mean errors by pass marks that we fixed beforehand. Its measurements are mostly of small molecules, and its desorptions mostly of weakly bound ones, near 200 K. The 55 free-energy barriers to desorption from metals were 22% off, mostly too high, which passes, but is no better than guessing one value for all (rev-vdW-DF2 was 30% off, mostly too low, and misses). Without Au and Ag r²SCAN+rVV10's error is 32%, which would miss. The 31 on bare oxides and graphite were 18% off, which passes (rev-vdW-DF2 was 29% off, and misses). The 20 prefactors of desorption were 1.5 decades off, mostly too high, which only just passes, but is no better than guessing one value for all. The 16 free-energy barriers to a first reaction on metals were 26% off, mostly too low, which misses (rev-vdW-DF2 was 26% off, mostly too low, and misses). The 14 free-energy barriers to a layer's decomposition on metals were 51% off, mostly too high, which misses, and is no better than guessing one value for all (rev-vdW-DF2 was 50% off, and misses). The worst was four times too high, in a perfect layer that left its fragments no free site, and 3 more layers gave no value. The 10 chances that a precursor reacts at a collision were 4.2 decades off, too high in 8, which misses, and is no better than guessing one value for all (rev-vdW-DF2 was 4.0 decades off, too high in 8, and misses). About half of those references are our estimates from the dose that saturates a face, whereas the calculation is for its best site. The 12 chances that H₂ or CH₄ reacts at a collision with a metal were 1.6 decades off, too high in 12, which passes (rev-vdW-DF2 was 1.0 decades off, too high in 10, and passes). The 43 full layers' densities were 27% off, which misses. On metals the outcome was right for 42 of 43 molecules that react on heating, and 18 of 27 that leave whole, which misses. Another 5 of its slowest cases hadn't ended. No rate was checked for a precursor of Mo, Ru or Hf, on a native oxide, or for any precursor on a layer.", "The layer is one packing in a small periodic cell, on an ideal slab, and a missing molecule repeats in every cell. A real layer has a range of gaps, and boundaries and dirt, and can spread aside to make room. A co-reactant can also change it, as by hydrolysing a silane's remaining ligands. So these numbers don't say whether a real film grows. No barrier in a layer has been checked against a measurement.", "Forty cases on layers were searched again, from another seed and with twice the effort. In r²SCAN+rVV10, 76 bound states moved by 0.06 eV on average (5% of the binding), and three were lower by 0.2 to 0.9 eV. 126 reactions' tops moved by 0.15 eV (13% of their mean distance from the gas's level): 12 were lower by 0.2 to 1.3 eV, and 14 higher by 0.2 to 1.0. So the fastest rate at 250 °C moved over a hundredfold on 17 of 75 faces. Both searches share their potentials and their rules for sites, and can miss the same path.", "Outside the rates, energies are electronic ones, extrapolated to no smearing, with no zero-point, thermal or entropy terms and no spin–orbit coupling. They hold for this slab and coverage, and the slab's size wasn't varied for this case.", "These are calculated steps on ideal slabs, and no forecast of whether or where a film grows, even where the methods agree. A rule that we built on such steps called 22 of 50 published cases of selective deposition rightly (44%), where always saying “no selectivity” gets 25."], "on_the_full_layer": {"the_layer_alone": {"room_above_the_roomiest_site_Å": 2.3, "work_function_eV": 3.79, "dipole_e_Å": 0.89}, "binding": {"value": {"quantity": "adsorption energy of the whole precursor, which is negative where it binds", "eV": {"r²SCAN+rVV10": -0.45, "optB88-vdW": -0.54, "rev-vdW-DF2": -0.31}, "agreement": "The slab's 3 methods with dispersion agree on the sign, and span 0.23 eV, or 51% of r²SCAN+rVV10's value."}, "held_by": "no bond or hydrogen bond, going by distances", "shortest_distances_Å": {"its O to an inhibitor's H": 2.51}, "height_of_its_Mo_above_the_undisturbed_layer's_highest_heavy_atom_Å": 2.9, "bader_charge_of_the_bound_molecule_e": -0.03}, "reactions": [{"sort": "scission of its Mo–CO bond", "equation": "Mo(CO)₆ → Mo(CO)₅* + CO*", "outcome": "DFT converged a saddle, which in the learned potential leads from the whole precursor to the products. On the way in between the inhibitors, the potential found no hump that lay above both its own top of the reaction and a level 1.1 eV under the gas.", "values": [{"quantity": "energy of the saddle, from the layer and the gas apart", "eV": {"r²SCAN+rVV10": 2.14, "optB88-vdW": 2.21, "rev-vdW-DF2": 2.43}, "agreement": "The slab's 3 methods with dispersion agree on the sign, and span 0.29 eV, or 14% of r²SCAN+rVV10's value."}, {"quantity": "barrier, from the bound precursor to the saddle", "eV": {"r²SCAN+rVV10": 2.59, "optB88-vdW": 2.75, "rev-vdW-DF2": 2.75}, "agreement": "The slab's 3 methods with dispersion span 0.16 eV, or 6% of r²SCAN+rVV10's value."}, {"quantity": "that top less the same reaction's on the clean face, each from its own reactants apart, in its own cell and at its own best site, which needn't be the same one", "eV": {"r²SCAN+rVV10": 7.45, "optB88-vdW": 6.53, "rev-vdW-DF2": 7.05}, "agreement": "The slab's 3 methods with dispersion agree on the sign, and span 0.92 eV, or 12% of r²SCAN+rVV10's value."}, {"quantity": "reaction energy with all the products on the surface, from the layer and the gas apart", "eV": {"r²SCAN+rVV10": -0.4, "optB88-vdW": -0.15, "rev-vdW-DF2": -0.13}, "agreement": "The slab's 3 methods with dispersion agree on the sign, and span 0.27 eV, or 68% of r²SCAN+rVV10's value."}], "states": [{"state": "the reaction's top", "energy_eV": 2.14, "lengths_Å": {"Mo153–C154": 3.23, "C154–Mo67": 2.39}, "height_of_its_Mo_above_the_undisturbed_layer's_highest_heavy_atom_Å": 1.9, "bonded_neighbours_Å": {"Mo67": "O126 2.21, O155 2.34, C154 2.39, C125 2.64, 10 Mo at 2.58 to 3.42", "Mo153": "C164 1.93, C158 2.04, C156 2.04, C160 2.05, C162 2.05", "C154": "O155 1.20, Mo67 2.39"}, "bader_charges_e": {"Mo67": 0.42, "Mo153": 1.38, "C154": 0.73}, "work_function_eV": 4.75, "dipole_e_Å": 0.06}, {"state": "the products on the surface", "energy_eV": -0.4, "lengths_Å": {"Mo153–C154": 6.07, "C154–Mo67": 2.13}, "height_of_its_Mo_above_the_undisturbed_layer's_highest_heavy_atom_Å": 2.7, "bonded_neighbours_Å": {"Mo67": "O126 2.12, O155 2.16, C154 2.13, C125 2.24, 9 Mo at 2.65 to 3.22", "Mo153": "C164 1.95, C162 2.04, C158 2.05, C160 2.05, C156 2.05, H129 2.09", "C154": "O155 1.33, Mo84 2.02, Mo67 2.13, Mo83 2.23, Mo75 2.35"}, "bader_charges_e": {"Mo67": 0.65, "Mo153": 1.38, "C154": -0.21}, "work_function_eV": 4.59, "dipole_e_Å": 0.2}]}, {"sort": "an attack at a lone pair of the inhibitor's O", "equation": "[O]* + Mo(CO)₆ → [O]Mo(CO)₅* + CO", "outcome": "Its products lie above any top that was found, so it rises to them.", "values": [{"quantity": "reaction energy with all the products on the surface, from the layer and the gas apart", "eV": {"r²SCAN+rVV10": 0.5, "optB88-vdW": 0.84, "rev-vdW-DF2": 1.03}, "agreement": "The slab's 3 methods with dispersion agree on the sign, and span 0.53 eV, or 106% of r²SCAN+rVV10's value."}, {"quantity": "reaction energy with its last product in the gas, from the layer and the gas apart", "eV": {"r²SCAN+rVV10": 2.01, "optB88-vdW": 2.08, "rev-vdW-DF2": 2.34}, "agreement": "The slab's 3 methods with dispersion agree on the sign, and span 0.33 eV, or 16% of r²SCAN+rVV10's value."}], "states": [{"state": "the products on the surface", "energy_eV": 0.5, "lengths_Å": {"Mo153–O120": 2.47, "Mo153–C154": 3.74}, "height_of_its_Mo_above_the_undisturbed_layer's_highest_heavy_atom_Å": -0.1, "bonded_neighbours_Å": {"O120": "Mo72 2.04, Mo71 2.11, Mo68 2.11, Mo153 2.47", "Mo153": "C164 1.93, C162 2.00, C160 2.01, C158 2.06, C156 2.08, O120 2.47", "C154": "O155 1.26, Mo68 1.93, Mo86 2.22, Mo87 2.31"}, "bader_charges_e": {"O120": -1.17, "Mo153": 1.46, "C154": 0.09}, "work_function_eV": 4.63, "dipole_e_Å": 0.17}, {"state": "the surface without what leaves", "energy_eV": 2.01, "lengths_Å": {"Mo153–O120": 2.39}, "height_of_its_Mo_above_the_undisturbed_layer's_highest_heavy_atom_Å": -0.2, "bonded_neighbours_Å": {"O120": "Mo72 2.05, Mo68 2.11, Mo71 2.14, Mo153 2.39", "Mo153": "C164 1.94, C162 1.99, C160 2.01, C158 2.07, C156 2.09, O120 2.39"}, "bader_charges_e": {"O120": -1.2, "Mo153": 1.47}, "work_function_eV": 4.54, "dipole_e_Å": 0.25}], "positions_Å": {"the products on the surface": "Mo68 10.34 -0.38 12.79; Mo71 8.08 1.59 12.77; Mo72 7.66 -1.17 12.67; Mo86 13.14 0.00 12.63; Mo87 12.49 -2.65 12.82; O120 8.66 -0.01 14.01; Mo153 8.98 0.08 16.46; C154 11.70 -0.88 14.08; O155 12.82 -1.19 14.57; C156 7.16 1.09 16.43; O157 6.21 1.59 16.81; C158 10.63 1.25 16.03; O159 11.72 1.59 16.05; C160 8.03 -1.55 17.17; O161 7.66 -2.49 17.71; C162 10.54 -0.79 17.36; O163 11.36 -1.13 18.09; C164 8.90 0.82 18.24; O165 8.84 1.30 19.29"}}], "rates": {"celsius": [150, 250, 350], "gas_pressure_Pa": 10, "log10_collisions_with_a_site_per_second": [4.2, 4.2, 4.1], "the_whole_molecule": {"vibrations": "estimated", "entropy_of_adsorption_J_per_mol_K_at_250_C_and_1_bar": -162, "desorption": {"log10_rate_constant_per_second": {"r²SCAN+rVV10": [12.3, "at once", "at once"], "rev-vdW-DF2": ["at once", "at once", "at once"], "optB88-vdW": [11.4, 12.4, 13.0]}}, "log10_share_of_sites_taken_if_it_did_not_react": {"r²SCAN+rVV10": [-8.1, -9.0, -9.5], "rev-vdW-DF2": [-9.8, -10.3, -10.7], "optB88-vdW": [-7.2, -8.2, -8.9], "spread": [2.6, 2.1, 1.8]}}, "reactions": [{"equation": "Mo(CO)₆ → Mo(CO)₅* + CO*", "vibrations": "estimated", "over_its_transition_state_from_the_bound_molecule": {"log10_prefactor_per_second_at_250_C": 11.3, "log10_rate_constant_per_second": {"r²SCAN+rVV10": [-18.4, -12.7, -8.9], "rev-vdW-DF2": [-20.2, -14.2, -10.1], "optB88-vdW": [-20.2, -14.2, -10.1], "spread": [1.8, 1.5, 1.2]}}, "log10_rate_per_site_per_second_if_it_were_the_only_reaction": {"r²SCAN+rVV10": [-26.5, -21.7, -18.4], "rev-vdW-DF2": [-30.0, -24.5, -20.8], "optB88-vdW": [-27.4, -22.4, -19.0], "spread": [3.5, 2.8, 2.4]}}, {"equation": "[O]* + Mo(CO)₆ → [O]Mo(CO)₅* + CO, where the inhibitor's group is in square brackets", "note": "Its energy rises all the way to its products, with no transition state. By r²SCAN+rVV10 at 150 °C its product mostly falls back, so its rate rests on the assumed further step, and would be higher if that is quicker.", "vibrations": "estimated", "desorption_of_its_by_product": {"log10_prefactor_per_second_at_250_C": 15.8, "arrhenius_activation_energy_eV_at_250_C": {"r²SCAN+rVV10": 1.4, "rev-vdW-DF2": 1.21, "optB88-vdW": 1.13}, "log10_rate_constant_per_second": {"r²SCAN+rVV10": [-0.9, 2.3, 4.4], "rev-vdW-DF2": [1.4, 4.2, 6.0], "optB88-vdW": [2.3, 4.9, 6.6], "spread": [3.2, 2.6, 2.2]}}, "log10_rate_of_first_reaching_its_product_per_site_per_second": {"r²SCAN+rVV10": [-8.8, -7.5, -6.6], "rev-vdW-DF2": [-15.1, -12.6, -10.9], "optB88-vdW": [-12.8, -10.8, -9.4], "spread": [6.3, 5.1, 4.3]}, "log10_rate_per_site_per_second_if_it_were_the_only_reaction": {"r²SCAN+rVV10": [-21.7, -18.3, -15.3], "rev-vdW-DF2": [-26.6, -21.5, -18.0], "optB88-vdW": [-23.5, -18.9, -15.9], "spread": [4.9, 3.2, 2.7]}}]}}, "on_the_layer_with_one_molecule_missing": {"the_layer_alone": {"room_above_the_roomiest_site_Å": 3.4, "work_function_eV": 3.82, "dipole_e_Å": 0.87}, "binding": {"value": {"quantity": "adsorption energy of the whole precursor, which is negative where it binds", "eV": {"r²SCAN+rVV10": -0.84, "optB88-vdW": -0.94, "rev-vdW-DF2": -0.7}, "agreement": "The slab's 3 methods with dispersion agree on the sign, and span 0.24 eV, or 29% of r²SCAN+rVV10's value."}, "held_by": "bonding of its O to the face's Mo", "shortest_distances_Å": {"its O to the face's Mo": 2.22}, "height_of_its_Mo_above_the_undisturbed_layer's_highest_heavy_atom_Å": 1.3, "bader_charge_of_the_bound_molecule_e": -0.15}, "reactions": [{"sort": "scission of its Mo–CO bond", "equation": "Mo(CO)₆ → Mo(CO)₅* + CO*", "outcome": "DFT converged a saddle, which in the learned potential leads from the whole precursor to the products. On the way in between the inhibitors, the potential found no hump that lay above both its own top of the reaction and a level 1.1 eV under the gas. That top lies below the bound precursor, so no barrier from there was found.", "values": [{"quantity": "energy of the saddle, from the layer and the gas apart", "eV": {"r²SCAN+rVV10": -3.1, "optB88-vdW": -2.43, "rev-vdW-DF2": -2.53}, "agreement": "The slab's 3 methods with dispersion agree on the sign, and span 0.67 eV, or 22% of r²SCAN+rVV10's value."}, {"quantity": "that top less the same reaction's on the clean face, each from its own reactants apart, in its own cell and at its own best site, which needn't be the same one", "eV": {"r²SCAN+rVV10": 2.21, "optB88-vdW": 1.88, "rev-vdW-DF2": 2.09}, "agreement": "The slab's 3 methods with dispersion agree on the sign, and span 0.33 eV, or 15% of r²SCAN+rVV10's value."}, {"quantity": "reaction energy with all the products on the surface, from the layer and the gas apart", "eV": {"r²SCAN+rVV10": -4.02, "optB88-vdW": -3.29, "rev-vdW-DF2": -3.42}, "agreement": "The slab's 3 methods with dispersion agree on the sign, and span 0.73 eV, or 18% of r²SCAN+rVV10's value."}], "states": [{"state": "the reaction's top", "energy_eV": -3.1, "lengths_Å": {"Mo137–C138": 2.62, "Mo137–Mo84": 2.97, "C138–Mo67": 2.42}, "height_of_its_Mo_above_the_undisturbed_layer's_highest_heavy_atom_Å": -1.3, "bonded_neighbours_Å": {"Mo67": "O126 2.24, O139 2.30, C125 2.35, C138 2.42, 10 Mo at 2.68 to 3.23", "Mo84": "C138 1.95, 11 Mo at 2.62 to 3.12", "Mo137": "C148 1.97, C144 1.98, C140 2.02, C146 2.04, C142 2.45, C138 2.62, Mo84 2.97, Mo88 3.18, Mo79 3.32, Mo71 3.39", "C138": "O139 1.27, Mo84 1.95, Mo75 2.34, Mo67 2.42, Mo137 2.62"}, "bader_charges_e": {"Mo67": 0.51, "Mo84": 0.25, "Mo137": 1.27, "C138": 0.09}, "work_function_eV": 4.37, "dipole_e_Å": 0.39}, {"state": "the products on the surface", "energy_eV": -4.02, "lengths_Å": {"Mo137–C138": 3.34, "Mo137–Mo84": 3.01, "C138–Mo67": 2.46}, "height_of_its_Mo_above_the_undisturbed_layer's_highest_heavy_atom_Å": -1.6, "bonded_neighbours_Å": {"Mo67": "O126 2.24, C125 2.38, C138 2.46, 10 Mo at 2.68 to 3.15", "Mo84": "C138 2.00, 11 Mo at 2.63 to 3.20", "Mo137": "C148 1.99, C140 2.02, C144 2.03, C146 2.15, C142 2.22, Mo88 2.70, Mo84 3.01, Mo79 3.10, Mo71 3.32", "C138": "O139 1.20, Mo84 2.00, Mo75 2.29, Mo67 2.46"}, "bader_charges_e": {"Mo67": 0.37, "Mo84": 0.29, "Mo137": 1.19, "C138": 0.36}, "work_function_eV": 4.45, "dipole_e_Å": 0.33}], "positions_Å": {"the reaction's top": "Mo67 6.20 6.45 12.78; Mo74 13.68 5.37 12.61; Mo75 5.70 3.74 12.75; Mo79 11.02 4.93 12.64; Mo84 8.43 4.39 12.52; Mo85 13.39 2.77 12.74; Mo88 10.68 2.23 12.66; Mo137 9.40 3.61 15.22; C138 7.34 4.76 14.09; O139 6.18 5.00 14.57; C140 9.61 5.52 15.85; O141 9.54 6.47 16.50; C142 11.55 3.41 14.07; O143 12.62 4.18 14.33; C144 7.89 3.79 16.48; O145 7.03 3.89 17.24; C146 8.90 1.69 15.67; O147 8.63 0.77 16.31; C148 10.61 3.23 16.73; O149 11.23 3.04 17.68"}}], "not_searched": ["No further reaction was searched, since in the learned potential the precursor reacts freely with the face itself."], "rates": {"celsius": [150, 250, 350], "gas_pressure_Pa": 10, "log10_collisions_with_a_site_per_second": [4.2, 4.2, 4.1], "the_whole_molecule": {"vibrations": "estimated", "entropy_of_adsorption_J_per_mol_K_at_250_C_and_1_bar": -169, "desorption": {"log10_prefactor_per_second_at_250_C": 16.8, "arrhenius_activation_energy_eV_at_250_C": {"r²SCAN+rVV10": 0.81, "rev-vdW-DF2": 0.67, "optB88-vdW": 0.91}, "log10_rate_constant_per_second": {"r²SCAN+rVV10": [7.1, 8.9, 10.2], "rev-vdW-DF2": [8.8, 10.3, 11.4], "optB88-vdW": [5.9, 8.0, 9.4], "spread": [2.9, 2.3, 2.0]}}, "log10_share_of_sites_taken_if_it_did_not_react": {"r²SCAN+rVV10": [-2.9, -4.8, -6.1], "rev-vdW-DF2": [-4.6, -6.2, -7.2], "optB88-vdW": [-1.7, -3.8, -5.2], "spread": [2.9, 2.4, 2.0]}}, "reactions": [{"equation": "Mo(CO)₆ → Mo(CO)₅* + CO*", "vibrations": "estimated", "over_its_transition_state_from_the_bound_molecule": {"log10_rate_constant_per_second": {"r²SCAN+rVV10": ["at once", "at once", "at once"], "rev-vdW-DF2": ["at once", "at once", "at once"], "optB88-vdW": ["at once", "at once", "at once"]}}, "log10_reverse_rate_constant_per_second": {"r²SCAN+rVV10": [1.8, 3.8, 5.2], "rev-vdW-DF2": [2.1, 4.1, 5.4], "optB88-vdW": [2.5, 4.4, 5.7], "spread": [0.7, 0.6, 0.5]}, "log10_chance_that_a_colliding_molecule_reacts_before_it_leaves": {"r²SCAN+rVV10": [0.0, 0.0, 0.0], "rev-vdW-DF2": [0.0, 0.0, 0.0], "optB88-vdW": [0.0, 0.0, 0.0], "spread": [0.0, 0.0, 0.0]}, "log10_rate_per_site_per_second": {"r²SCAN+rVV10": [4.2, 4.2, 4.1], "rev-vdW-DF2": [4.2, 4.2, 4.1], "optB88-vdW": [4.2, 4.2, 4.1], "spread": [0.0, 0.0, 0.0]}}]}}, "run_times": ["annealing of the layer with the learned potential PET-MAD and D3(BJ), 2 runs (136 to 152 atoms): 390 to 397 s each on 16 vCPUs (AMD EPYC).", "search for the precursor's poses on the layer with the learned potential PET-MAD and D3(BJ), 2 runs (149 to 165 atoms): 706 to 724 s each on 16 vCPUs (AMD EPYC).", "search for the precursor's reaction in the layer with the learned potential PET-MAD and D3(BJ), 3 runs (149 to 165 atoms): 2,686 to 3,013 s each on 16 vCPUs (AMD EPYC, Intel Xeon).", "r²SCAN+rVV10 relaxation of a molecule in the DFT code, with the learned potential PET-MAD choosing the steps, 2 runs (2 to 13 atoms): 14 to 85 s each on 8 vCPUs (AMD EPYC).", "r²SCAN+rVV10 single point of a molecule in the DFT code, with a search for lower electronic states, 2 runs (2 to 13 atoms): 18 to 46 s each on 8 vCPUs (AMD EPYC).", "r²SCAN+rVV10 relaxation, with the learned potential PET-MAD choosing the steps, 11 runs (136 to 165 atoms): 90 to 1,158 s each on 16 vCPUs (AMD EPYC, Intel Xeon).", "anneals by molecular dynamics, and relaxations with a learned potential, and not DFT, 5 runs (149 to 165 atoms): 142 to 206 s each on one shared H100.", "r²SCAN+rVV10 single point, with a search for lower electronic states, 11 runs (136 to 165 atoms): 1,137 to 4,657 s each on 16 vCPUs (AMD EPYC, Intel Xeon).", "r²SCAN+rVV10 search for a saddle in the DFT code, with the learned potential PET-MAD choosing the steps, 4 runs (149 to 165 atoms): 536 to 5,530 s each on 16 vCPUs (AMD EPYC, Intel Xeon).", "r²SCAN+rVV10 held relaxation, with the learned potential PET-MAD choosing the steps (165 atoms): 543 s on 16 vCPUs (Intel Xeon).", "rev-vdW-DF2 single point, with a search for lower electronic states, 11 runs (136 to 165 atoms): 601 to 1,896 s each on 16 vCPUs (AMD EPYC, Intel Xeon).", "optB88-vdW single point, with a search for lower electronic states, 11 runs (136 to 165 atoms): 580 to 2,439 s each on 16 vCPUs (AMD EPYC, Intel Xeon).", "rev-vdW-DF2 single point of a molecule in the DFT code, with a search for lower electronic states, 2 runs (2 to 13 atoms): 12 to 25 s each on 8 vCPUs (AMD EPYC).", "optB88-vdW single point of a molecule in the DFT code, with a search for lower electronic states, 2 runs (2 to 13 atoms): 10 to 25 s each on 8 vCPUs (AMD EPYC)."]}